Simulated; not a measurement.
{"formula": "NiS", "space_group": "P4_2/mnm", "property": "magnetic ground state among collinear orders", "method": {"name": "r²SCAN", "program": "dft", "known_error": "On metals of V to Ni other than oxides and halides in our tests, it told rightly whether a magnet has a net moment or is an antiferromagnet in 82 of 96, made strong magnets' net moments 14% too large on average, and gave moments to 13 of 22 that have no magnetic order. Its competing phases and elements may have used any of our builds. Put on one zero, their energies agreed within 0.13 meV per atom in nine of ten, but about one magnetic run in fifty ended in another state."}, "structure": {"cell": {"a": 6.102, "c": 3.434}, "sites": [["Ni", "4f", 0.1424, 0.1424, 0], ["S", "4g", 0.2062, 0.7938, 0]], "relaxed_in": "r²SCAN", "starting_structure": "a calculated one from the Alexandria database"}, "values": {"magnetic_order": "none", "kind_of_order_is_decided_in_this_method": true, "net_moment_μB_per_formula_unit": 0.0}, "ground_state": {"method": "r²SCAN", "program": "dft", "energy_above_hull_meV_per_atom": 26}, "notes_on_the_results": {"notes": ["The crystal lies 26 meV per atom above another structure of this formula, a measured one (COD 9009240) in space group P6_3/mmc.", "No lower state came from starting with parallel or opposed spins. The first, coarse run had moments, which died in the relaxation."]}}